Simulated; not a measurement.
{"formula": "Al2SiO5", "space_group": "P-1", "property": "spin–orbit splittings at the band edges", "method": {"name": "r²SCAN with spin–orbit coupling", "program": "dft", "known_error": "In our tests on 11 semiconductors with no atom heavier than tellurium, r²SCAN's split-off energies were typically 5% under the measured ones (in Carrier and Wei, arXiv:cond-mat/0403409), while its gaps are usually too narrow, and its spin splittings have had only one test against measurement (Sakano et al., arXiv:1205.3005)."}, "notes": ["The bands, and so the gap, were made self-consistent with spin–orbit coupling, with no atom moved.", "The crystal has an inversion, which with time reversal keeps every level twofold, so no band's spins are split.", "Coordinates of k are in the reciprocal axes of the conventional cell.", "The remaining notes are on the crystal's structure and ground state.", "The gap in r²SCAN is typically 20 to 30% too narrow, by our tests."], "structure": {"cell": {"a": 5.572, "b": 7.126, "c": 7.851, "alpha": 74, "beta": 89.97, "gamma": 78.88}, "sites": [["Al", "2i", 0.042, 0.3246, 0.296], ["Al", "2i", 0.1405, 0.9004, 0.3864], ["Al", "2i", 0.3357, 0.1115, 0.083], ["Al", "2i", 0.4504, 0.7028, 0.6988], ["Si", "2i", 0.2065, 0.7037, 0.065], ["Si", "2i", 0.3106, 0.2912, 0.6684], ["O", "2i", 0.0344, 0.2911, 0.0533], ["O", "2i", 0.0711, 0.2823, 0.5547], ["O", "2i", 0.1392, 0.8785, 0.6307], ["O", "2i", 0.1669, 0.8914, 0.1524], ["O", "2i", 0.2558, 0.4983, 0.2309], ["O", "2i", 0.2555, 0.501, 0.7249], ["O", "2i", 0.3192, 0.1224, 0.3151], ["O", "2i", 0.3711, 0.1094, 0.8532], ["O", "2i", 0.4353, 0.7167, 0.9354], ["O", "2i", 0.4549, 0.7249, 0.4546]], "relaxed_in": "r²SCAN", "starting_structure": "a measured one from the Crystallography Open Database"}, "values": {"r²SCAN_gap_without_the_coupling_eV": 6.63, "r²SCAN_gap_with_the_coupling_eV": 6.63, "valence_top_at": "near k = (−0.19, 0.26, 0.21)", "conduction_bottom_at": "Γ", "valence_spin_splitting_meV": 0, "valence_spin_splitting_coefficient_α_eV_Å": 0, "conduction_spin_splitting_meV": 0, "conduction_spin_splitting_coefficient_α_eV_Å": 0}, "measured": ["Measured: band gap 9.4 eV (kyanite, 300 K, normal-incidence specular reflectance)."], "ground_state": {"method": "r²SCAN", "program": "dft", "energy_above_hull_meV_per_atom": 0, "magnetic_order": "none"}, "notes_on_the_results": {"notes": ["Without the coupling, neither edge is a threefold level that lies clear of the other bands, so no split-off energy is given."]}, "run_times": {"this_property": ["r²SCAN+SOC single point with band energies (32 atoms, 36 k-points, with a search for the band edges): 8.9 min on 16 vCPUs (AMD EPYC)."]}}